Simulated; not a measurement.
{"formula": "W4O4(PO4)5", "space_group": "Cc", "property": "electric field gradients and quadrupole couplings", "method": {"name": "r²SCAN+U (U = 3 eV on W)", "program": "dft", "known_error": "In our tests on 74 crystals, none a known magnet or with a U, 83 quadrupole couplings lay typically 10% from the measured ones, but small ones can be far off, and in four salts with nearly degenerate d orbitals Fe's Mössbauer splittings were mostly 1.6 to 3 times too large."}, "notes": ["The gradients are for atoms at rest. Vzz is the tensor's principal value of largest size. A coupling is the size of eQVzz/h, for the isotope's tabulated quadrupole moment Q (Stone, IAEA, INDC(NDS)-0833, 2021). A site's number counts its element's sites in the structure's order.", "Spin–orbit coupling is left out, which can move the gradients at and beside W. In our tests it moved some heavy elements' by next to nothing, and Bi's in Bi₂Se₃ by over half.", "We haven't compared a gradient at W1, W2, W3 and W4 with measurement, so the known error doesn't cover it.", "The gradients are those of the magnetic state, whose order, uneven filling of the orbitals or slight distortion can give a site a gradient or an asymmetry that the structure's symmetry forbids. Where it makes a site's atoms differ, the largest is given. An NQR line leaves out the hyperfine field of that order, which would split it.", "The remaining notes are on the crystal's structure and ground state.", "The gap in r²SCAN+U may be too narrow, but a U on Mo or W can also open a gap in a crystal that is really a metal.", "The magnetic orders were compared without spin–orbit coupling, which is strong on W, and can change which is lowest.", "r²SCAN+U can choose the wrong magnetic order, or give one to a crystal that really has none.", "A U can give moments to a compound with one d electron that really has none, as it does the metal SrVO₃, and VO₂, whose ions really pair."], "caution": "Some of these results are doubtful; see the notes after them.", "structure": {"cell": {"a": 17.459, "b": 8.35, "c": 14.994, "beta": 119.39}, "sites": [["W", "4a", 0, 0.1855, 0], ["W", "4a", 0.0592, 0.3046, 0.3285], ["W", "4a", 0.2608, 0.3058, 0.8047], ["W", "4a", 0.3165, 0.1918, 0.1305], ["P", "4a", 0.1454, 0.3261, 0.9175], ["P", "4a", 0.1588, 0.0996, 0.5657], ["P", "4a", 0.172, 0.3288, 0.215], ["P", "4a", 0.4054, 0.0079, 0.8548], ["P", "4a", 0.4128, 0.4881, 0.7743], ["O", "4a", -0.0018, 0.0959, 0.2938], ["O", "4a", 0.067, 0.2504, 0.9159], ["O", "4a", 0.0785, 0.0055, 0.0457], ["O", "4a", 0.0912, 0.31, 0.1065], ["O", "4a", 0.1286, 0.4927, 0.3924], ["O", "4a", 0.1358, 0.1963, 0.4706], ["O", "4a", 0.1475, 0.2443, 0.2914], ["O", "4a", 0.169, 0.2405, 0.8448], ["O", "4a", 0.1809, 0.4937, 0.7369], ["O", "4a", 0.1839, 0.1977, 0.6597], ["O", "4a", 0.2258, 0.3241, 0.0282], ["O", "4a", 0.2349, 0.0159, 0.0837], ["O", "4a", 0.2518, 0.2513, 0.2209], ["O", "4a", 0.323, 0.0878, 0.8405], ["O", "4a", 0.3278, 0.3889, 0.9197], ["O", "4a", 0.3396, 0.3673, 0.7427], ["O", "4a", 0.3688, 0.1361, 0.0668], ["O", "4a", 0.3903, 0.0775, 0.2562], ["O", "4a", 0.3885, 0.3828, 0.1916], ["O", "4a", 0.4286, 0.4262, 0.3728], ["O", "4a", 0.4339, 0.1196, 0.4394], ["O", "4a", 0.4444, 0.3651, 0.5611], ["O", "4a", 0.4819, 0.1268, 0.8848], ["O", "4a", 0.492, 0.1129, 0.7133]], "relaxed_in": "r²SCAN+U (U = 3 eV on W)", "starting_structure": "a calculated one from the Materials Project"}, "values": {"sites": {"W1": {"Vzz_1e21_V_per_m2": -15.3, "asymmetry": 0.32}, "W2": {"Vzz_1e21_V_per_m2": -32.1, "asymmetry": 0.38}, "W3": {"Vzz_1e21_V_per_m2": -11.5, "asymmetry": 0.74}, "W4": {"Vzz_1e21_V_per_m2": -11.2, "asymmetry": 0.87}, "P1": {"Vzz_1e21_V_per_m2": -3.87, "asymmetry": 0.25}, "P2": {"Vzz_1e21_V_per_m2": -3.74, "asymmetry": 0.81}, "P3": {"Vzz_1e21_V_per_m2": 3.37, "asymmetry": 0.88}, "P4": {"Vzz_1e21_V_per_m2": -2.62, "asymmetry": 0.58}, "P5": {"Vzz_1e21_V_per_m2": 2.18, "asymmetry": 0.89}, "O1": {"Vzz_1e21_V_per_m2": 11.1, "asymmetry": 0.41, "Vzz_axis": "towards a neighbouring P", "isotope": "17O", "quadrupole_coupling_size_MHz": 6.85, "highest_NQR_line_MHz": 1.99}, "O2": {"Vzz_1e21_V_per_m2": 9.64, "asymmetry": 0.09, "Vzz_axis": "towards a neighbouring P", "isotope": "17O", "quadrupole_coupling_size_MHz": 5.97, "highest_NQR_line_MHz": 1.79}, "O3": {"Vzz_1e21_V_per_m2": 11.1, "asymmetry": 0.14, "Vzz_axis": "towards a neighbouring P", "isotope": "17O", "quadrupole_coupling_size_MHz": 6.84, "highest_NQR_line_MHz": 2.04}, "O4": {"Vzz_1e21_V_per_m2": 11.0, "asymmetry": 0.24, "Vzz_axis": "towards a neighbouring P", "isotope": "17O", "quadrupole_coupling_size_MHz": 6.78, "highest_NQR_line_MHz": 2.01}, "O5": {"Vzz_1e21_V_per_m2": 11.3, "asymmetry": 0.18, "Vzz_axis": "towards a neighbouring P", "isotope": "17O", "quadrupole_coupling_size_MHz": 7.01, "highest_NQR_line_MHz": 2.09}, "O6": {"Vzz_1e21_V_per_m2": 10.1, "asymmetry": 0.11, "Vzz_axis": "towards a neighbouring P", "isotope": "17O", "quadrupole_coupling_size_MHz": 6.25, "highest_NQR_line_MHz": 1.87}, "O7": {"Vzz_1e21_V_per_m2": 9.84, "asymmetry": 0.32, "Vzz_axis": "at 14° to its shortest bond (to P)", "isotope": "17O", "quadrupole_coupling_size_MHz": 6.09, "highest_NQR_line_MHz": 1.79}, "O8": {"Vzz_1e21_V_per_m2": 10.0, "asymmetry": 0.35, "Vzz_axis": "at 12° to its shortest bond (to P)", "isotope": "17O", "quadrupole_coupling_size_MHz": 6.2, "highest_NQR_line_MHz": 1.82}, "O9": {"Vzz_1e21_V_per_m2": 10.9, "asymmetry": 0.16, "Vzz_axis": "towards a neighbouring P", "isotope": "17O", "quadrupole_coupling_size_MHz": 6.74, "highest_NQR_line_MHz": 2.01}, "O10": {"Vzz_1e21_V_per_m2": 9.88, "asymmetry": 0.06, "Vzz_axis": "towards a neighbouring P", "isotope": "17O", "quadrupole_coupling_size_MHz": 6.12, "highest_NQR_line_MHz": 1.83}, "O11": {"Vzz_1e21_V_per_m2": 10.8, "asymmetry": 0.29, "Vzz_axis": "towards a neighbouring P", "isotope": "17O", "quadrupole_coupling_size_MHz": 6.67, "highest_NQR_line_MHz": 1.97}, "O12": {"Vzz_1e21_V_per_m2": 11.3, "asymmetry": 0.19, "Vzz_axis": "towards a neighbouring P", "isotope": "17O", "quadrupole_coupling_size_MHz": 6.98, "highest_NQR_line_MHz": 2.08}, "O13": {"Vzz_1e21_V_per_m2": 9.61, "asymmetry": 0.07, "Vzz_axis": "towards a neighbouring P", "isotope": "17O", "quadrupole_coupling_size_MHz": 5.95, "highest_NQR_line_MHz": 1.78}, "O14": {"Vzz_1e21_V_per_m2": 10.8, "asymmetry": 0.17, "Vzz_axis": "towards a neighbouring P", "isotope": "17O", "quadrupole_coupling_size_MHz": 6.69, "highest_NQR_line_MHz": 2.0}, "O15": {"Vzz_1e21_V_per_m2": -6.3, "asymmetry": 0.06, "Vzz_axis": "towards a neighbouring W", "isotope": "17O", "quadrupole_coupling_size_MHz": 3.9, "highest_NQR_line_MHz": 1.17}, "O16": {"Vzz_1e21_V_per_m2": 10.0, "asymmetry": 0.29, "Vzz_axis": "at 13° to its shortest bond (to P)", "isotope": "17O", "quadrupole_coupling_size_MHz": 6.22, "highest_NQR_line_MHz": 1.83}, "O17": {"Vzz_1e21_V_per_m2": -5.29, "asymmetry": 0.08, "Vzz_axis": "towards a neighbouring W", "isotope": "17O", "quadrupole_coupling_size_MHz": 3.28, "highest_NQR_line_MHz": 0.982}, "O18": {"Vzz_1e21_V_per_m2": 10.8, "asymmetry": 0.16, "Vzz_axis": "towards a neighbouring P", "isotope": "17O", "quadrupole_coupling_size_MHz": 6.7, "highest_NQR_line_MHz": 2.0}, "O19": {"Vzz_1e21_V_per_m2": 10.7, "asymmetry": 0.05, "Vzz_axis": "at 14° to its shortest bond (to P)", "isotope": "17O", "quadrupole_coupling_size_MHz": 6.63, "highest_NQR_line_MHz": 1.99}, "O20": {"Vzz_1e21_V_per_m2": 11.0, "asymmetry": 0.18, "Vzz_axis": "towards a neighbouring P", "isotope": "17O", "quadrupole_coupling_size_MHz": 6.81, "highest_NQR_line_MHz": 2.03}, "O21": {"Vzz_1e21_V_per_m2": 10.8, "asymmetry": 0.13, "Vzz_axis": "towards a neighbouring P", "isotope": "17O", "quadrupole_coupling_size_MHz": 6.69, "highest_NQR_line_MHz": 2.0}, "O22": {"Vzz_1e21_V_per_m2": -5.44, "asymmetry": 0.11, "Vzz_axis": "towards a neighbouring W", "isotope": "17O", "quadrupole_coupling_size_MHz": 3.37, "highest_NQR_line_MHz": 1.01}, "O23": {"Vzz_1e21_V_per_m2": 10.5, "asymmetry": 0.14, "Vzz_axis": "at 13° to its shortest bond (to P)", "isotope": "17O", "quadrupole_coupling_size_MHz": 6.51, "highest_NQR_line_MHz": 1.94}, "O24": {"Vzz_1e21_V_per_m2": -6.41, "asymmetry": 0.13, "Vzz_axis": "towards a neighbouring W", "isotope": "17O", "quadrupole_coupling_size_MHz": 3.97, "highest_NQR_line_MHz": 1.19}}}, "ground_state": {"method": "r²SCAN+U", "program": "dft", "energy_above_hull_meV_per_atom": 7, "magnetic_order": "ferromagnetic", "kind_of_order_is_decided_in_this_method": false}, "notes_on_the_results": {"notes": ["By Löwdin's projections, O1's p orbital along the axis of Vzz holds 1.53 electrons, and the two across it 1.77 each on average; O12's p orbital along the axis of Vzz holds 1.53 electrons, and the two across it 1.77 each on average; O5's p orbital along the axis of Vzz holds 1.52 electrons, and the two across it 1.77 each on average. These counts move charge from anions to cations, so they compare only between sites with like neighbours, and to about 0.03 electron. In our tests such counts followed large changes of a gradient, but not always those of about 10%.", "Where the asymmetry is near 1, Vzz's sign and axis say little.", "The remaining notes are on the crystal's structure and ground state.", "The magnetic order is undecided, since the lowest states are too close to rank with confidence. The spins lie 8.2 Å or more apart and hardly couple, so they would be paramagnetic at all but the lowest temperatures.", "The electrons with a U may settle in several states, and this is the lowest that a search found in this cell."]}, "run_times": {"this_property": ["r²SCAN+U single point with electric field gradients (66 atoms, 48 k-points, spin-polarised): 3.2 min on 16 vCPUs (AMD EPYC).", "r²SCAN+U single point (66 atoms, 48 k-points, spin-polarised): 4.9 min on 16 vCPUs (AMD EPYC).", "Together these used 2.2 vCPU-hours."]}}